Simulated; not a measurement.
{"formula": "NiAsO2", "space_group": "P2/c", "property": "surface energy and work function", "of": {"face": "(1 0 0)", "termination": "half a plane of As, with O at 1.64 Å beneath it as cut"}, "method": {"name": "r²SCAN on a slab", "program": "dft", "known_error": "In our r²SCAN tests on four faces of Fe and Ni, work functions were 0.25 to 1.0 eV too low, and Fe's mean surface energy matched measurement; other magnets' are untested."}, "notes": ["The slab was started in the crystal's magnetic order, and no other was tried at the face.", "The surface stress is rough: in our test on one face of a metal, it went from 0.8 to 1.9 N/m with the mesh and the thickness.", "The moments are sizes, for each element's outermost atoms, however deep those lie. Each is within a sphere whose radius is about 0.4 of its atom's shortest bond, so a change in that bond at the face changes the value by that alone.", "The cut leaves half of one plane on each side, and a face that ends in a whole plane can have very different values.", "The cut breaks 11.7 As–O (1.85 Å) bonds per nm², for the two new faces together.", "The slab's atoms weren't shaken in DFT, so any distortion that orders the orbitals at the face may have been missed. In our tests with a U on six faces whose ions have a choice of orbitals, shaking lowered two surface energies, by 12 and 23%.", "The slab is bare and stoichiometric. A learned potential (PET-OMat) chose its cut and starting positions, from which r²SCAN relaxed it. A reconstruction may have been missed, and no other thickness was tried.", "The remaining notes are on the crystal's structure and ground state.", "Without a U, r²SCAN can turn an insulating oxide or halide with moments into a metal.", "r²SCAN can give a metal moments that are too large, or that the real one lacks, and can choose the wrong order."], "caution": "Some of these results are doubtful; see the notes after them.", "values": {"surface_energy_J_per_m2": 0.37, "work_function_eV": 3.56, "tensile_surface_stress_averaged_over_directions_N_per_m": 0.6, "outer_atoms_move_out_from_slab_middle_A": {"As": -0.32}, "moment_within_spheres_of_topmost_atoms_μB": {"Ni": 1.6}, "their_moment_within_spheres_in_the_crystal_μB": {"Ni": 1.61}}, "structure": {"cell": {"a": 5.667, "b": 3.229, "c": 5.295, "beta": 108.85}, "sites": [["Ni", "2e", 0, 0.2483, 0.25], ["As", "2f", 0.5, 0.4889, 0.25], ["O", "4g", 0.1941, 0.2478, 0.6483]], "relaxed_in": "r²SCAN", "starting_structure": "a calculated one from the Alexandria database", "slab": {"atoms": 32, "thickness_A": 10.7, "surface_cell": {"a": 5.29, "b": 6.46, "gamma": 90.0}}}, "ground_state": {"method": "r²SCAN", "program": "dft", "energy_above_hull_meV_per_atom": 216, "magnetic_order": "antiferromagnetic", "kind_of_order_is_decided_in_this_method": false}, "notes_on_the_results": {"notes": ["Relaxing forms new As–O bonds of 1.80 Å in place of severed ones.", "The atoms of so soft a crystal can stay where the learned potential left them, with forces under the limit, so the outer atoms' moves are unsure.", "In r²SCAN+U (U = 2.4 eV on Ni) the crystal is a metal. Here it's relaxed and cut without the U, which our slabs keep only for closed shells, or for magnets with a clear gap. The slab's d or f electrons may still have settled in other orbitals than the crystal's, which isn't checked directly.", "The remaining notes are on the crystal's structure and ground state.", "The crystal's relaxation began in space group R-3m with 4 atoms in the primitive cell, and didn't keep that symmetry.", "The magnetic order is undecided, since the lowest states are too close to rank with confidence.", "The pattern of the opposed spins is in doubt, since the order that was lowest in rougher runs seems to lack a change of structure by which the ground state gained."]}, "run_times": {"this_property": ["The learned potential PET-OMat, first guess at the structure, which DFT may not use (16 atoms): 10 s on 4 vCPUs (AMD EPYC).", "The learned potential PET-OMat, screening and relaxations of candidate slabs, 3 runs (at most 96 atoms): from 47 s (1 face) to 5.6 min (12 faces) on 16 vCPUs, summing to 8.4 min.", "r²SCAN relaxation in a fixed cell, 3 runs (spin-polarised, cell with vacuum): from 1.9 min (32 atoms, 42 k-points, 5 steps) to 9.8 min (64 atoms, 24 k-points, 8 steps) on 16 vCPUs (Intel Xeon), summing to 15 min.", "r²SCAN single point, 6 runs (spin-polarised): from 82 s (16 atoms, 1,053 k-points) to 8.7 min (64 atoms, 54 k-points, cell with vacuum) on 16 vCPUs (Intel Xeon), summing to 24 min.", "r²SCAN single point with band energies, 2 runs (spin-polarised, cell with vacuum): 3.5 min (48 atoms, 81 k-points, bands at 20 k-points) and 12 min (64 atoms, 54 k-points, bands at 17 k-points) on 16 vCPUs (Intel Xeon).", "Together these used 17 vCPU-hours.", "These runs were for 3 cuts of its faces together."]}}